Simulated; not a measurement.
{"formula": "NiCu7Zn4", "space_group": "P-1", "property": "plasma frequency and Fermi velocity", "method": {"name": "r²SCAN", "program": "The DFT code and BoltzTraP2 26.3.1", "known_error": "In our tests on 28 metals, its plasma frequencies missed the measured ones by 13% in the median and were mostly too high, most of all in the magnets Fe and FeSn, at 1.7 and 2.6 times the measured."}, "notes": ["BoltzTraP2 interpolated the bands from 17002 irreducible k-points. The sums over the Fermi surface are at 300 K, without spin–orbit coupling. The plasma frequency is Drude's, unscreened. All electrons are taken to have one mean free path λ, which isn't calculated. Correlations that make electrons heavier are left out."], "structure": {"cell": {"a": 4.482, "b": 5.113, "c": 6.758, "alpha": 101.63, "beta": 108.2, "gamma": 89.84}, "sites": [["Ni", "1a", 0, 0, 0], ["Cu", "1c", 0, 0.5, 0], ["Cu", "2i", 0.1683, 0.4174, 0.6673], ["Cu", "2i", 0.3281, 0.8319, 0.331], ["Cu", "2i", 0.5014, 0.252, 0.9974], ["Zn", "2i", 0.1716, 0.9239, 0.6762], ["Zn", "2i", 0.3274, 0.3321, 0.326]], "relaxed_in": "r²SCAN", "starting_structure": "a calculated one from the Alexandria database"}, "values": {"plasma_frequency_eV": 7.25, "rms_fermi_velocity_1e5_m_per_s": 8.59, "resistivity_times_mean_free_path_1e-16_ohm_m2": 8.38, "lowest_plasma_frequency_eV": 6.85, "highest_plasma_frequency_eV": 7.65, "resistivity_times_mean_free_path_along_best_axis_1e-16_ohm_m2": 7.69, "resistivity_times_mean_free_path_along_worst_axis_1e-16_ohm_m2": 9.08}, "ground_state": {"method": "r²SCAN", "program": "dft", "energy_above_hull_meV_per_atom": 36, "magnetic_order": "none"}, "notes_on_the_results": {"notes": ["The plasma frequency is 7.65 eV at 18° from [10−1], 7.21 at 11° from [111] and 6.85 at 9° from [1−11], with a root mean square of 7.25. On their own k-mesh, these sums have 0.33 states per eV and atom at the Fermi level.", "The resistivity times λ is 7.69 × 10⁻¹⁶ Ω m² at 17° from a, 8.50 at 25° from the normal to the ac plane and 9.08 at 9° from [1−11], with a harmonic mean of 8.38."]}, "run_times": {"this_property": ["r²SCAN single point with band energies, 36 runs (12 atoms, 320 k-points): from 23 s (bands at 680 k-points) to 79 s (bands at 850 k-points) on 16 vCPUs, summing to 28 min.", "BoltzTraP2, band interpolation and Boltzmann transport, 3 runs (12 atoms): from 10 s (6 bands, 272 irreducible k-points) to 33 s (7 bands, 2,042 irreducible k-points) on 4 vCPUs (AMD EPYC), summing to 63 s.", "BoltzTraP2, band interpolation and Boltzmann transport, 2 runs (12 atoms, 7 bands): 83 s (6,052 irreducible k-points) and 17 min (17,002 irreducible k-points) on 32 vCPUs.", "Together these used 17 vCPU-hours."]}}